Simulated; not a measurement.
{"formula": "HfPd9In2", "space_group": "P4/mmm", "property": "plasma frequency and Fermi velocity", "method": {"name": "r²SCAN", "program": "The DFT code and BoltzTraP2 26.3.1", "known_error": "In our tests on 28 metals, its plasma frequencies missed the measured ones by 13% in the median and were mostly too high, most of all in the magnets Fe and FeSn, at 1.7 and 2.6 times the measured."}, "notes": ["BoltzTraP2 interpolated the bands from 1734 irreducible k-points. The sums over the Fermi surface are at 300 K, without spin–orbit coupling. The plasma frequency is Drude's, unscreened. All electrons are taken to have one mean free path λ, which isn't calculated. Correlations that make electrons heavier are left out."], "values": {"plasma_frequency_eV": 3.75, "rms_fermi_velocity_1e5_m_per_s": 4.23, "resistivity_times_mean_free_path_1e-16_ohm_m2": 17.8, "lowest_plasma_frequency_eV": 2.58, "highest_plasma_frequency_eV": 4.21, "resistivity_times_mean_free_path_along_best_axis_1e-16_ohm_m2": 15.0, "resistivity_times_mean_free_path_along_worst_axis_1e-16_ohm_m2": 28.3}, "structure": {"cell": {"a": 3.99, "c": 12.012}, "sites": [["Hf", "1a", 0, 0, 0], ["Pd", "1c", 0.5, 0.5, 0], ["Pd", "2e", 0, 0.5, 0.5], ["Pd", "2h", 0.5, 0.5, 0.3304], ["Pd", "4i", 0, 0.5, 0.1627], ["In", "2g", 0, 0, 0.3353]], "relaxed_in": "r²SCAN", "starting_structure": "a calculated one from the Alexandria database"}, "ground_state": {"method": "r²SCAN", "program": "dft", "energy_above_hull_meV_per_atom": 12, "magnetic_order": "none"}, "notes_on_the_results": {"notes": ["The plasma frequency is 4.21 eV in the ab plane and 2.58 along c, with a root mean square of 3.75. On their own k-mesh, these sums have 0.48 states per eV and atom at the Fermi level.", "The resistivity times λ is 15.0 × 10⁻¹⁶ Ω m² in the ab plane and 28.3 along c, with a harmonic mean of 17.8."]}, "run_times": {"this_property": ["r²SCAN single point with band energies (12 atoms, 256 k-points, bands at 50 k-points): 24 s on 4 vCPUs (AMD EPYC).", "r²SCAN single point with band energies, 10 runs (12 atoms, 256 k-points): from 13 s (bands at 126 k-points) to 31 s (bands at 702 k-points) on 16 vCPUs (AMD EPYC), summing to 3.9 min.", "BoltzTraP2, band interpolation and Boltzmann transport, 5 runs (12 atoms): from 4 s (8 bands, 50 irreducible k-points) to 20 s (9 bands, 1,734 irreducible k-points) on 4 vCPUs (Intel Xeon), summing to 39 s.", "Together these used 67 vCPU-minutes."]}}